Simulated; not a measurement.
{"formula": "Na2S2O6·2H2O", "space_group": "Pnma", "property": "orbital make-up of the electronic states", "method": {"name": "r²SCAN, with Löwdin's projections of the states", "program": "our DFT code", "known_error": "In our tests on 61 crystals, our DFT code and VASP agreed within 0.05 eV on a centre and 1 point on a share nine times in ten, but another choice of orbitals often changes a share by 10 to 60% of itself, and typically moves a centre by 0.1 eV, or by 0.3 for an early metal's d and 0.7 for a metal's p."}, "notes": ["Our DFT code projects the states on free atoms' orbitals, made orthogonal by Löwdin's method, and our own script averages over energy, so counts and shares are approximate.", "A shell's centre is the mean energy of the middle 80% of its filled states, over all its element's atoms, and its marks are the means around their 10% and 90% points. Its count includes its share of the bonds, so a formally empty shell has one too.", "Energies are from the valence-band top, and states are counted down to −12 eV. A shell may have gaps between its marks, so its centre is a mean and needn't be a level. Weight in a distant band can pull a mark far out, and the centre too.", "The shares of the highest filled and the lowest empty state are means over any states that are degenerate with them. Those within 0.3 eV can differ, since a flatter band nearby can outweigh that state.", "The remaining notes are on the crystal's structure and ground state.", "The gap in r²SCAN is typically 20 to 30% too narrow, by our tests."], "caution": "Some of these results are doubtful; see the notes after them.", "structure": {"cell": {"a": 6.433, "b": 10.688, "c": 10.516}, "sites": [["Na", "8d", 0.0664, 0.0608, 0.1528], ["H", "8d", 0.184, 0.5671, 0.3914], ["H", "8d", 0.2139, 0.1232, 0.7713], ["S", "4c", 0.2499, 0.25, 0.5437], ["S", "4c", 0.4935, 0.25, 0.0907], ["O", "4c", 0.0867, 0.25, 0.2825], ["O", "4c", 0.1421, 0.25, 0.6666], ["O", "8d", 0.1188, 0.635, 0.561], ["O", "8d", 0.1343, 0.6353, 0.0194], ["O", "8d", 0.2516, 0.0443, 0.8113]], "relaxed_in": "r²SCAN", "starting_structure": "a calculated one from the Materials Project"}, "values": {"filled_shells": {"H 1s": {"electrons_per_atom": 0.4, "centre_eV": -6.14, "lower_mark_eV": -7.2, "upper_mark_eV": -3.3}, "S 3p": {"electrons_per_atom": 1.8, "centre_eV": -6.13, "lower_mark_eV": -10.6, "upper_mark_eV": -2.8}, "O 2p": {"electrons_per_atom": 4.9, "centre_eV": -2.64, "lower_mark_eV": -6.3, "upper_mark_eV": -0.3}}, "shares_within_0.3_eV_of_the_valence_band_top_percent": {"O 2p": 89, "S 3p": 3, "the rest": 8}, "shares_within_0.3_eV_of_the_conduction_band_bottom_percent": {"O 2p": 23, "S 3p": 21, "H 1s": 5, "the rest": 51}, "shares_of_the_highest_filled_state_percent": {"O 2p": 79, "S 3p": 6, "the rest": 14}, "shares_of_the_lowest_empty_state_percent": {"O 2p": 19, "S 3p": 18, "H 1s": 5, "the rest": 58}}, "ground_state": {"method": "r²SCAN", "program": "our DFT code", "energy_above_hull_meV_per_atom": 29, "magnetic_order": "none"}, "notes_on_the_results": {"notes": ["What a shell has below the lowest energy that is counted, as in the 2s bands of N, O and F, is left out, so its count can be short. That limit may run through a band here, so the marks and centres of S 3p may depend on it.", "The rest of the states lies in shells that aren't named, such as most elements' outer s, or in no orbital, as between the atoms. At the conduction-band bottom it is so large that the named shells are a poor description. Most metals' empty p shells aren't projected on, so their neighbours' counts and shares take in part of that weight.", "The remaining notes are on the crystal's structure and ground state.", "Learned potentials relaxed some other structures of this formula and put them higher, and DFT didn't calculate them, so one may still be lower."]}, "run_times": {"this_property": ["Our DFT code, r²SCAN single point with density of states (64 atoms, 36 k-points, 324-point k-mesh for the density of states): 95 s on 16 vCPUs (AMD EPYC)."]}}